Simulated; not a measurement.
{"formula": "Rb6I2Cl3", "space_group": "C2/m", "property": "magnetic ground state among collinear orders", "method": {"name": "r²SCAN+rVV10", "program": "dft", "known_error": "On insulators without a U in our tests, it told rightly whether a magnet has a net moment or is an antiferromagnet in 124 of 135, missed measured ordered moments by 0.4 μB on average, and gave an order to 9 of 22 that really have none. Its competing phases and elements may have used any of our builds. Put on one zero, their energies agreed within 0.13 meV per atom in nine of ten, but about one magnetic run in fifty ended in another state."}, "notes": ["The moments are spins alone, and a site's is that within a sphere whose radius is about 0.4 of its atom's shortest bond.", "A label such as Rb1 counts that element's sites, in the structure's order.", "The values leave out spin–orbit coupling."], "caution": "Some of these results are doubtful; see the notes after them.", "values": {"magnetic_order": "antiferromagnetic", "kind_of_order_is_decided_in_this_method": true, "net_moment_μB_per_formula_unit": 0.0, "site_moments_μB": {"Rb1": [0.01, -0.01], "Rb2": [0.01, -0.01]}, "list_of_orders": [{"order": "the ground state's order (spins opposed in all of the Rb1–Rb1 pairs at 4.46 Å, half of the Rb2–Rb2 pairs at 4.59 Å, all at 6.59 Å, all of the Rb1–Rb1 pairs at 6.79 Å and all of the Rb1–Rb2 pairs at 7.19 Å)", "energy_meV_per_magnetic_atom": -3.1}, {"order": "spins opposed in all of the Rb1–Rb1 pairs at 4.46 Å, 1/4 of the Rb2–Rb2 pairs at 4.59 Å, half at 6.59 Å, none of the Rb1–Rb1 pairs at 6.79 Å and half of the Rb1–Rb2 pairs at 7.19 Å", "energy_meV_per_magnetic_atom": -2.9}, {"order": "spins opposed in none of the Rb1–Rb1 pairs at 4.46 Å, 3/4 of the Rb2–Rb2 pairs at 4.59 Å, half at 6.59 Å, all of the Rb1–Rb1 pairs at 6.79 Å and half of the Rb1–Rb2 pairs at 7.19 Å", "energy_meV_per_magnetic_atom": -2.4}, {"order": "parallel spins", "energy_meV_per_magnetic_atom": 0}]}, "structure": {"cell": {"a": 8.416, "b": 14.568, "c": 8.465, "beta": 109.37}, "sites": [["Rb", "4i", 0.2678, 0, 0.2757], ["Rb", "8j", 0.2458, 0.1623, 0.7241], ["I", "4g", 0, 0.1664, 0], ["Cl", "2c", 0, 0, 0.5], ["Cl", "4h", 0, 0.3301, 0.5]], "relaxed_in": "r²SCAN+rVV10", "starting_structure": "a calculated one from the Alexandria database"}, "ground_state": {"method": "r²SCAN+rVV10", "program": "dft", "energy_above_hull_meV_per_atom": 46}, "notes_on_the_results": {"notes": ["By their coarse meshes of k-points, the list's energies can be several meV off.", "Spins are opposed in all of the Rb1–Rb1 pairs at 4.46 Å and in all of the Rb1–Rb2 pairs at 4.53 Å. Each spin is spread over several atoms or lies between them. The spin density's absolute value adds up to 0.91 μB per formula unit, and the moments within atomic spheres, without their signs, to 0.08. The state that counts as parallel spins has a net moment of 0.99 μB per formula unit.", "This is the lowest state found from 17 collinear starts. The list's distances and energies, per Rb, are from rougher runs with fewer k-points, on the structure relaxed from parallel spins. With the full k-points, and relaxed only where that promised a gain, this state lies 3.1 meV per Rb below parallel spins. Relaxing this order promised next to no gain, so its structure is the one to which the parallel start relaxed. Most of the moment lies outside the spheres of the atoms that count as magnetic, so these energies aren't couplings between those atoms' spins. The list leaves out the starts that lost their opposed spins, or that were compared only on other k-points, and some higher states. In the list, the state at 0 is a metal."]}}